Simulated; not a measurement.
{"step": "SiClI* → SiI* + Cl*", "face": "Mo₃Si(110)", "about": "Part of a network of reactions for the thermal atomic layer deposition of Mo3Si on itself. The slab was cut from the crystal at rev-vdW-DF2's lattice (a = 4.891 Å), and is 6.7 Å thick, with its lowest 44% of atoms held and Si outermost. In rev-vdW-DF2 it had the lowest surface energy of 15 endings of 5 low-index faces that aren't polar, each in its smallest cell, at chemical potentials midway between those of the film's equilibria with its two neighbouring solids. In rev-vdW-DF2's tests of this slab with Cl, CO and an adatom, a finer k-mesh than the energies' moved an energy of adsorption by up to 0.008 eV (0.5%), a wider cell (where the site was the same) by 0.005 eV (0.3%), and more held layers by 0.05 eV (3.1%), where the percentages are of those energies' mean size.", "method": "Plane-wave PAW DFT in our DFT code. rev-vdW-DF2 made the structures and vibrations, from starts that learned potentials proposed, and r²SCAN+rVV10, optB88-vdW and RPBE are single points on those structures. optB88-vdW is close kin to rev-vdW-DF2, so their agreement shows little, and RPBE has no dispersion, so it binds large fragments too weakly. A star marks what is adsorbed. Each fragment is alone in its cell on a clean face, where a film that grows is crowded and rough. Energies are electronic, with no zero-point energy unless they say so. The slab is Mo48Si24, with its lowest 32 atoms held, in a cell of 1.35 nm² by 22.5 Å, with a dipole correction. Its k-mesh is 2×2 shifted for structures and 3×3 shifted for energies, which are extrapolated from a Gaussian smearing of 0.2 eV. Each energy had a search for lower electronic states. rev-vdW-DF2's also tested for a magnet, and the other methods have spin only where it found one. Wavenumbers are with the slab held still, so by the reduced mass the stretch of a bond to one of its atoms is too low, by up to about half where that atom is much the lighter. Reactants and products are each at their lowest found, and apart, from runs that aren't among those timed here. Atoms count as bonded within 1.22 times the sum of their covalent radii plus 0.1 Å, and hollows of different stacking aren't told apart.", "search": "The learned potential PET-MAD began 18 scans and 40 guesses with the bonds half made, and refined the lowest, which it also tried at 24 other places. Another learned potential climbed from 32 copies of the lowest tops. DFT tried 4 of the lowest paths, and a lower one may exist. Moves between sites and conformers are taken to be faster than the step. One calculator jumped between all these structures, which is the likely cause of any warning on its trajectory's energy.", "known_errors": ["Against 15 barriers of small molecules on Ru, Rh, Ir and NiAl, derived from measurements (three are those of functionals that match molecular beams, one of them RPBE), the mean absolute error was 0.41 eV (46% of the mean size) in rev-vdW-DF2, 0.50 (55%) in r²SCAN+rVV10, 0.35 (39%) in optB88-vdW and 0.16 (18%) in RPBE. On average rev-vdW-DF2 put the 7 from the gas 0.56 eV (77%) too low, the 5 splittings on the surface 0.29 eV (31%) too low and the 3 recombinations 0.28 eV (22%) too high. In rev-vdW-DF2, 29 differences between them of over 0.2 eV (0.87 on average) were 58% off, and 86% had the right sign. So rev-vdW-DF2 missed our pass mark (0.2 eV and 25%, with differences under 50% off and 85% right in sign). RPBE met it. Trends between faces are barely tested. No measured case had a halogen, a precursor or a large ligand, or was on Mo or a silicide.", "A random 162 steps were searched again on PET-MAD alone, about three times as hard and from another seed. In rev-vdW-DF2 its top was over 0.1 eV lower (about 14% of a typical barrier) in 24, and that much higher in 11. Only 10 of the lower ones were converged saddles that lead to the products, and those were at most 0.5 eV lower.", "As a test of the program alone, VASP made r²SCAN+rVV10 single points on the same structures for 1099 steps of smaller fragments without spin. Its barriers differed from our DFT code's by a mean 0.004 eV (0.6% of their mean size), and by at most 0.03."], "outcome": "The top is a saddle that was converged on DFT's forces, with a negative curvature along its mode. DFT relaxations from its two sides gave the structures before and after it. Those could stop at 0.05 eV/Å, so either may be a shelf and no true minimum.", "top_above_the_reactants_eV": {"rev-vdW-DF2": 0.53, "r²SCAN+rVV10": 0.61, "optB88-vdW": 0.51, "RPBE": 0.53, "range": "0.10 eV, 18% of their mean size (0.10 eV without RPBE)"}, "reaction_energy_eV": {"rev-vdW-DF2": 0.14, "r²SCAN+rVV10": 0.09, "optB88-vdW": 0.17, "RPBE": 0.06, "range": "0.11 eV, 96% of their mean size (0.08 eV without RPBE)", "signs": "agree"}, "rates": {"about": "By transition-state theory, at kT/h over the highest in free energy of the top and the two sides, with no tunnelling, diffusion or count of equivalent paths. Where two fragments meet, a constant is per site, and is to be multiplied by both coverages. The adsorbate's atoms vibrate harmonically on a rigid slab, with imaginary modes and those under 50 cm⁻¹ raised to that, which understates the entropy of what is loosely bound.", "°C": [200, 300, 400], "forward": {"rev-vdW-DF2_zero_point_change_to_the_top_eV": -0.01, "rev-vdW-DF2_prefactor_over_the_top_at_300_°C_per_s": "2.9e+12", "log10_rate_constant_per_s": {"rev-vdW-DF2": [7.0, 7.9, 8.6], "r²SCAN+rVV10": [6.1, 7.2, 8.0], "optB88-vdW": [7.2, 8.1, 8.8], "RPBE": [6.9, 7.9, 8.6], "range": [1.1, 0.9, 0.8], "range_without_RPBE": [1.1, 0.9, 0.8]}}, "backward": {"rev-vdW-DF2_zero_point_change_to_the_top_eV": -0.01, "rev-vdW-DF2_prefactor_over_the_top_at_300_°C_per_s": "4.6e+12", "log10_rate_constant_per_s": {"rev-vdW-DF2": [8.6, 9.3, 9.9], "r²SCAN+rVV10": [7.3, 8.2, 8.9], "optB88-vdW": [9.1, 9.8, 10.2], "RPBE": [7.7, 8.6, 9.2], "range": [1.8, 1.6, 1.3], "range_without_RPBE": [1.8, 1.6, 1.3]}}}, "in_rev-vdW-DF2": {"apart": {"SiClI*": "Si to 1 Mo and 1 Si; I to 1 Mo", "Cl*": "Cl to 1 Mo and 1 Si", "SiI*": "Si to 2 Mo and 2 Si"}, "along_the_path": {"before": {"eV_against_the_top_on_the_structures_mesh": -0.33, "parting_Cl1–Si2_Å": 2.21, "bonded": "Cl to 1 Mo; Si to 2 Mo and 1 Si"}, "top": {"eV_against_the_top_on_the_structures_mesh": 0.0, "parting_Cl1–Si2_Å": 2.92, "bonded": "Cl to 1 Mo; Si to 2 Mo and 1 Si"}, "after": {"eV_against_the_top_on_the_structures_mesh": -0.35, "parting_Cl1–Si2_Å": 4.0, "bonded": "Cl to 1 Mo; Si to 2 Mo and 2 Si"}}, "at_the_top": {"bonds_to_the_slab_Å": {"Cl1–Mo(s)": [2.49], "Si2–Si(s)": [2.36], "Si2–Mo(s)": [2.41, 3.04]}, "own_bonds_Å": {"Si2–I3": 2.45}, "bader_charge_e": -0.54, "bader_charges_e": {"Cl1": -0.58, "Si2": 0.45, "I3": -0.41}, "work_function_eV": {"clean": 4.7, "with_it": 4.92}, "d_band_centre_of_the_bonded_atoms_when_clean_eV": -0.28, "largest_move_of_a_slab_atom_Å": 0.17, "wavenumbers_cm-1": "144i 20 26 81 90 108 228 234 454", "structure_Å": "Cl1 0.00 0.00 2.03; Si2 2.79 -0.68 1.51; I3 3.48 -1.37 3.76; Mo(s) -0.16 0.19 -0.45; Mo(s) 3.86 -2.58 -0.61; Mo(s) 3.04 0.55 -0.55; Si(s) 1.43 -1.86 -0.02"}}, "run_times": ["a search for a fragment's poses with the learned potential PET-MAD (75 atoms): 308 s on 16 vCPUs (AMD EPYC).", "a search for a step's saddles with the learned potential PET-MAD (75 atoms): 1,309 s on 16 vCPUs (AMD EPYC).", "rev-vdW-DF2 search for a saddle and its ends in our DFT code, with the learned potential PET-MAD choosing the steps, 2 runs (75 atoms): 483 to 2,279 s each on 16 vCPUs (AMD EPYC).", "rev-vdW-DF2 relaxation of a slab in our DFT code (72 atoms): 31 s on 16 vCPUs (AMD EPYC).", "rev-vdW-DF2 single point on a slab in our DFT code, with a search for lower electronic states, 3 runs (72 to 75 atoms): 19 to 342 s each on 16 vCPUs (AMD EPYC).", "r²SCAN+rVV10 single point on a slab in our DFT code, with a search for lower electronic states, 2 runs (72 to 75 atoms): 95 to 176 s each on 16 vCPUs (AMD EPYC).", "optB88-vdW single point on a slab in our DFT code, with a search for lower electronic states, 2 runs (72 to 75 atoms): 30 to 65 s each on 16 vCPUs (AMD EPYC).", "RPBE single point on a slab in our DFT code, with a search for lower electronic states, 2 runs (72 to 75 atoms): 39 to 49 s each on 16 vCPUs (AMD EPYC).", "searches for saddles and their ends with a learned potential, and not DFT (75 atoms): 30 s on one shared H100.", "rev-vdW-DF2 force constants of an adsorbate by finite differences in our DFT code (75 atoms): 360 s on 16 vCPUs (AMD EPYC)."]}